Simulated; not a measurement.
{"formula": "Sn2Te2Se", "space_group": "R-3m", "property": "relaxed structure and formation energy", "method": {"name": "r²SCAN+rVV10", "program": "our DFT code", "known_error": "On layered crystals in our tests, it missed measured formation enthalpies by 0.08 eV per atom and volumes by 1.9% on average. Its competing phases and elements may have used one too. Put on one zero, their energies agreed within 0.13 meV per atom in nine of ten, but about one magnetic run in fifty ended in another state."}, "notes": ["A learned potential took the relaxation's first steps, and DFT finished it. No distortion of lower symmetry was looked for, except any that an order of spins or orbitals brings, so the crystal may be unstable against one.", "The values with spin–orbit coupling rest on a further run, with no atom moved. All the others leave it out.", "The hull is built from a list of measured and predicted phases of these elements, in the same method. Most of those were relaxed by a learned potential and then loosely by DFT, which in a few left the potential's cell as it was.", "The states at the Fermi level are averaged over about 0.1 eV.", "The formation energy is relative to grey Sn, trigonal Te and trigonal Se.", "Our list of phases has no other structure of this formula, so none was compared."], "structure": {"cell": {"a": 4.171, "c": 29.646}, "sites": [["Sn", "6c", 0, 0, 0.3924], ["Te", "6c", 0, 0, 0.2178], ["Se", "3a", 0, 0, 0]], "relaxed_in": "r²SCAN+rVV10", "before_relaxation": {"source": "a calculated one from the Alexandria database", "space_group": "R-3m", "cell": {"a": 4.199, "c": 30.485}, "sites": [["Sn", "6c", 0, 0, 0.3925], ["Te", "6c", 0, 0, 0.2181], ["Se", "3a", 0, 0, 0]]}}, "values": {"formation_energy_eV_per_atom": -0.296, "energy_above_hull_meV_per_atom": 13, "cohesive_energy_eV_per_atom": 3.22, "band_gap_eV": 0.0, "states_at_fermi_level_per_eV_per_atom": 0.4, "unenhanced_sommerfeld_coefficient_mJ_per_K2_per_mol_of_atoms": 0.95, "density_g_per_cm3": 6.37, "volume_Å3_per_atom": 29.78, "magnetic_order": "none", "formation_energy_with_spin_orbit_eV_per_atom": -0.292, "band_gap_with_spin_orbit_eV": 0.0, "states_at_fermi_level_with_spin_orbit_per_eV_per_atom": 0.4, "dimensions_of_bonding": 2, "is_polar": false, "nearest_neighbours_Å": {"Sn–Te": 2.93, "Sn–Se": 2.98}, "neighbours": {"Sn": "3 Te at 2.93 Å and 3 Se at 2.98 Å [SnTe₃Se₃ octahedron]", "Te": "3 Sn at 2.93 Å", "Se": "6 Sn at 2.98 Å"}, "lowest_mixture_of_other_formulas": [{"formula": "Sn3Te4", "space_group": "R-3m", "share_of_atoms": 0.7, "formation_energy_eV_per_atom": -0.252, "structure_is_from": "Alexandria"}, {"formula": "SnSe2", "space_group": "P-3m1", "share_of_atoms": 0.3, "formation_energy_eV_per_atom": -0.443, "structure_is_from": "the Materials Project"}], "energy_above_that_mixture_meV_per_atom": 13}, "repeats": [{"of": "relaxation and ground state", "report": ["VASP relaxed Sn₂Te₂Se again in r²SCAN+rVV10, from our DFT code's structure but with its own starting spins, with VASP's own PAW files and energies of the elements. Our DFT code's values are in brackets.", "It has space group R-3m, with a = 4.180 Å (4.171 Å), c = 29.541 Å (29.646 Å), and no atom shifted by more than 0.017 Å within the cell.", "Formation energy: −0.297 eV per atom (−0.296).", "Volume: 29.80 Å³ per atom (29.78).", "Gap: 0.00 eV (0.00)."], "run_times": {"this_calculation": ["The learned potential PET-OMat, finite-difference Hessian to precondition DFT's relaxation, 2 runs (5 atoms): 8 s each on 4 vCPUs (Intel Xeon)."]}}], "notes_on_the_results": {"notes": ["The strongest bonds, judged by their lengths, form layers, and the shortest contact between those is Te–Te at 3.87 Å.", "The relaxed crystal is itself among the listed phases, one from Alexandria.", "No moments survive from a start with parallel spins."]}, "run_times": {"relaxation_and_ground_state": ["The learned potential PET-MAD, first guess at the structure, which DFT may not use (5 atoms): 15 s on 4 vCPUs (AMD EPYC).", "Our DFT code, r²SCAN+rVV10 single point, 3 runs (5 atoms): from 9 s (338 k-points, light settings) to 12 s (338 k-points, spin-polarised, light settings) on 4 vCPUs (AMD EPYC), summing to 33 s.", "Our DFT code, r²SCAN+rVV10 relaxation, 2 runs (5 atoms): 13 s (722 k-points, 7 steps) and 16 s (338 k-points, 8 steps) on 16 vCPUs (AMD EPYC).", "Our DFT code, r²SCAN+rVV10 single point with band energies (5 atoms, 392 k-points, bands at 180 k-points): 9 s on 16 vCPUs (AMD EPYC).", "Our DFT code, r²SCAN+rVV10 single point with density of states (5 atoms, 121 k-points, 968-point k-mesh for the density of states): 15 s on 4 vCPUs (AMD EPYC).", "Our DFT code, r²SCAN+rVV10+SOC single point with density of states (5 atoms, 121 k-points, 968-point k-mesh for the density of states): 9 s on 16 vCPUs (AMD EPYC).", "Together these used 17 vCPU-minutes."]}}